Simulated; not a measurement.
{"formula": "SrYbI4", "space_group": "P2/m", "property": "relaxed structure and formation energy", "method": {"name": "r²SCAN+rVV10", "program": "our DFT code", "known_error": "On layered crystals in our tests, it missed measured formation enthalpies by 0.08 eV per atom and volumes by 1.9% on average. Its competing phases and elements may have used any of our builds. Put on one zero, their energies agreed within 0.13 meV per atom in nine of ten, but about one magnetic run in fifty ended in another state."}, "notes": ["A learned potential took the relaxation's first steps, and DFT finished it. No distortion of lower symmetry was looked for, except any that an order of spins or orbitals brings, so the crystal may be unstable against one.", "The values with spin–orbit coupling rest on a further run, with no atom moved. All the others leave it out. In our tests on six compounds, our DFT code and VASP differed by 0.01 eV per atom on average in the coupling's effect on the formation energy.", "The hull is built from a list of measured and predicted phases of these elements, in the same method. Most of those were relaxed by a learned potential and then loosely by DFT, which in a few left the potential's cell as it was.", "A label such as I1 counts that element's sites, in the structure's order.", "The formation energy is relative to fcc Sr (ferromagnetic in r²SCAN+rVV10, unlike the real metal; the moments lower that metal by about 8 meV per Sr atom), fcc Yb and solid I₂.", "r²SCAN binds trivalent Yb too weakly, by about 0.6 eV for each Yb atom beyond its usual error, and divalent YbCl₂ by 0.4, in our tests against measurement.", "Its two gaps alone don't show whether spin–orbit coupling has inverted the bands.", "With spin–orbit coupling a gap in r²SCAN+rVV10 is usually too narrow, unless the bands are inverted, so it needn't be nearer the real one than the gap without."], "values": {"formation_energy_eV_per_atom": -1.829, "energy_above_hull_meV_per_atom": 16, "cohesive_energy_eV_per_atom": 3.49, "band_gap_eV": 0.84, "gap_is_direct": false, "least_direct_gap_eV": 0.86, "density_g_per_cm3": 5.01, "volume_Å3_per_atom": 42.48, "magnetic_order": "none", "formation_energy_with_spin_orbit_eV_per_atom": -1.79, "band_gap_with_spin_orbit_eV": 0.33, "least_direct_gap_with_spin_orbit_eV": 0.35, "dimensions_of_bonding": 2, "is_polar": false, "nearest_neighbours_Å": {"Yb–I": 3.12, "Sr–I": 3.25}, "neighbours": {"Sr": "6 I (4 at 3.25 and 2 at 3.28 Å) [SrI₆ octahedron, angles 86 to 94°]", "Yb": "6 I (2 at 3.12 and 4 at 3.14 Å) [YbI₆ octahedron, angles 87 to 93°]", "I1": "2 Yb at 3.14 Å and 1 Sr at 3.28 Å", "I2": "1 Yb at 3.12 Å and 2 Sr at 3.25 Å"}, "lowest_mixture_of_other_formulas": [{"formula": "SrI2", "space_group": "Pnma", "share_of_atoms": 0.5, "formation_energy_eV_per_atom": -1.944, "structure_is_from": "the Materials Project"}, {"formula": "YbI2", "space_group": "P-3m1", "share_of_atoms": 0.5, "formation_energy_eV_per_atom": -1.744, "structure_is_from": "the Materials Project"}], "energy_above_that_mixture_meV_per_atom": 16}, "structure": {"cell": {"a": 7.48, "b": 4.565, "c": 7.965, "beta": 110.44}, "sites": [["Sr", "1a", 0, 0, 0], ["Yb", "1f", 0, 0.5, 0.5], ["I", "2m", 0.2531, 0, 0.7373], ["I", "2n", 0.2584, 0.5, 0.2663]], "relaxed_in": "r²SCAN+rVV10", "before_relaxation": {"source": "a calculated one from the Alexandria database", "space_group": "P2/m", "cell": {"a": 8.02, "b": 4.67, "c": 8.142, "beta": 109.75}, "sites": [["Sr", "1a", 0, 0, 0], ["Yb", "1f", 0, 0.5, 0.5], ["I", "2m", 0.2307, 0, 0.7308], ["I", "2n", 0.2372, 0.5, 0.2606]]}}, "notes_on_the_results": {"notes": ["Through its 6 I, Sr shares edges with 2 Sr and 4 Yb. Through its 6 I, Yb shares edges with 4 Sr and 2 Yb.", "The strongest bonds, judged by their lengths, form layers, and the shortest contact between those is I–I at 4.19 Å.", "Another structure of this formula, one built by analogy with a form of SrCaI₄, in space group P2/m too, lies 2 meV per atom below the crystal, which counts as a tie, and has nearly the same volume.", "No moments survive from a start with parallel spins.", "The band gap is indirect, from Γ to the zone-boundary point k = (0.5, 0.5, −0.5). The least direct gap lies at Γ. r²SCAN puts ytterbium's filled 4f states too high, so the real gap may be much wider than r²SCAN's. Here k is in the reciprocal axes of the conventional cell."]}, "run_times": {"relaxation_and_ground_state": ["The learned potential PET-MAD, first guess at the structure, which DFT may not use (6 atoms): 11 s on 4 vCPUs (Intel Xeon).", "Our DFT code, r²SCAN+rVV10 single point, 3 runs (6 atoms): from 7 s (48 k-points) to 42 s (192 k-points) on 4 vCPUs, summing to 65 s.", "Our DFT code, r²SCAN+rVV10 relaxation (6 atoms, 36 k-points, 7 steps): 22 s on 4 vCPUs (Intel Xeon).", "Our DFT code, r²SCAN+rVV10 relaxation, 2 runs (6 atoms): 7 s (150 k-points, 2 steps) and 8 s (80 k-points, 3 steps) on 16 vCPUs.", "Our DFT code, r²SCAN+rVV10 single point with band energies (6 atoms, 96 k-points, bands at 134 k-points): 9 s on 16 vCPUs (Intel Xeon).", "Our DFT code, r²SCAN+rVV10 single point with band energies (6 atoms, 96 k-points, bands at 11 k-points): 18 s on 4 vCPUs (Intel Xeon).", "Our DFT code, r²SCAN+rVV10+SOC single point with band energies, 2 runs (6 atoms, 48 k-points): 12 s (bands at 11 k-points) and 13 s (with a search for the band edges over many further k-points) on 16 vCPUs.", "Together these used 21 vCPU-minutes."]}}